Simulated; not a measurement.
{"title": "The residual resistivity of RhAl (CsCl type) with Cl on sites of Rh, 11.8 for each 100 of all its sites, which is 24% of its Rh sites", "composition, at.%": {"Rh": 38.2, "Al": 50.0, "Cl": 11.8}, "the perfect crystal": "RhAl (CsCl type), Pm-3m (221)", "series": ["The residual resistivity of RhAl (CsCl type) with Cl on sites of Rh", "The residual resistivity of RhAl (CsCl type) with defects, about 12 for each 100 of all the crystal's sites", "The residual resistivity of aluminides with Cl on sites of the other element, about 12 for each 100 of all the crystal's sites"], "method": "The Kubo–Greenwood formula, summed by our own script on the levels and velocities of plane-wave PAW DFT in VASP 6.6.1, in r²SCAN, PBEsol and LDA, all on structures that PBEsol relaxed at 400 eV on 2×2×2 k-points. Each method has one self-consistent run on each cell, on 8 other inequivalent k-points, at 400 eV, with a Gaussian smearing of 0.1 eV and the PBE PAW datasets Al, Cl and Rh. The runs have no spin, and no moments were tried. A periodic cell conducts perfectly by itself, so each one's conductivity, as a mean over directions, was summed with an added scattering rate η of 0.1 to 0.5 eV (a Lorentzian's half width), and fitted to 1/(ρ + aη) + cη. The result is the cells' mean ρ, and the extrapolation is our own. The atoms are at rest, so it leaves out phonons, as well as grain boundaries, surfaces, spin–orbit coupling and localisation beyond the cell.", "structures found by": "Three supercells of different shapes each had 106 Rh and 106 Al sites. In each, 25 random Rh atoms were replaced by Cl. Each cell was shaken and relaxed on the learned potential PET-MAD, and PBEsol then relaxed its atoms and its cell. The disorder is frozen in, and wasn't annealed. We didn't calculate whether the crystal would hold so much, or would hold it in this form, so a real film may instead have other defects, clusters or a second phase.", "our tests": "We compared about 680 of our results with about 3 defects for each 100 sites, in PBEsol, with the dilute limit by another method and program, which they needn't match exactly. In hosts with ample carriers, about 530 defects with no spin gave a median of 0.99 times that limit, with four fifths between 0.78 and 1.22 times, and all between 0.3 and 2.5. Another 70 weak scatterers, whose limit is under 5 µΩ·cm, gave 0.8 to 2.3 times, and 34 that were run with spin 0.2 to 1.9. In semimetals and other hosts with few carriers, 46 gave 0.1 to 3.3 times. That leaves out the cases that we call unresolved and ten whose guests lay in another place, and no larger amount was compared. The functionals share these errors, so their spread is no bound on them.", "lab check": "This method narrowly passed its lab check on crystals. r²SCAN (or PBEsol, for three with moments) was off by a factor of 1.32 on average, where our limit for passing is 1.35, against the measured residual resistivities of 21 crystals with 2 to 26% of vacancies or solutes. It gave 0.6 to 1.3 times the measured value, but 3.5 times for one nitride whose perfect crystal is unstable. It put in the right order all ten pairs that differ only in amount, and whose measured values differ by over 20%. None had interstitials or exchanged atoms, and none was of NiAl, TiN, Ru, Mo, Rh or Ir.", "doubts": ["Some of these results are doubtful; see the notes after them."], "results": {"r²SCAN": {"the residual resistivity, in µΩ·cm": 286, "the same from each cell alone, µΩ·cm": [252, 349, 256], "the same from η of 0.2 to 0.6 eV, µΩ·cm": 287, "the same for the perfect crystal, which should give zero, µΩ·cm": 0.7, "states at the Fermi level, per eV and atom": 0.24, "the perfect crystal's states there": 0.23}, "PBEsol": {"the residual resistivity, in µΩ·cm": 269, "the same from each cell alone, µΩ·cm": [240, 323, 244], "the same from η of 0.2 to 0.6 eV, µΩ·cm": 270, "the same for the perfect crystal, which should give zero, µΩ·cm": 0.7, "states at the Fermi level, per eV and atom": 0.26, "the perfect crystal's states there": 0.25}, "LDA": {"the residual resistivity, in µΩ·cm": 266, "the same from each cell alone, µΩ·cm": [238, 319, 242], "the same from η of 0.2 to 0.6 eV, µΩ·cm": 268, "the same for the perfect crystal, which should give zero, µΩ·cm": 0.7, "states at the Fermi level, per eV and atom": 0.26, "the perfect crystal's states there": 0.25}}, "the methods' range, as % of their mean": 7, "the resistivity over the number of defects for each 100 of all the sites, µΩ·cm": {"r²SCAN": 24, "PBEsol": 23, "LDA": 23}, "each element's rough share of the states at the Fermi level within the atoms' spheres, in r²SCAN, %": {"Rh": 85, "Al": 10, "Cl": 5}, "the relaxed cells, in PBEsol": {"density, g/cm³": 6.45, "the perfect crystal's density, g/cm³": 8.22, "swelling over the perfect crystal with as many sites, % by volume (unsure by 0.5 points or more)": 11.9, "the largest principal strain of any cell against the perfect crystal, at equal volumes, % (unsure by up to 2 points)": 7.4, "rms move of the atoms from their sites, Å": 0.6, "shortest and typical distance from an atom of the first element to the nearest of the second, Å": {"Cl–Cl": [2.69, 2.89], "Cl–Rh": [2.32, 2.53], "Cl–Al": [2.21, 2.32], "Rh–Rh": [2.75, 2.92], "Rh–Al": [2.33, 2.48], "Al–Al": [2.56, 2.83]}}, "the first cell": {"vectors, Å": [[0.094, -11.958, 5.996], [3.901, -6.45, -12.885], [15.62, 2.642, 2.539]], "atoms, Å": [["Al", 5.58, -11.23, -8.92], ["Al", 5.87, -17.28, -5.93], ["Al", 6.14, -13.88, -5.09], ["Al", 4.87, -13.47, -1.93], ["Al", 4.94, -10.74, -4.58], ["Al", 5.08, -10.64, -1.74], ["Al", 5.11, -10.65, 1.12], ["Al", 4.8, -10.65, 4.24], ["Al", 5.2, -8.36, -9.12], ["Al", 5.18, -7.82, -4.65], ["Al", 5.12, -7.69, -1.86], ["Al", 5.21, -7.66, 1.19], ["Al", 4.78, -7.44, 4.43], ["Al", 5.21, -4.68, -9.09], ["Al", 5.66, -4.75, -4.81], ["Al", 5.23, -4.74, -1.68], ["Al", 4.75, -4.63, 1.46], ["Al", 8.32, -10.93, -8.25], ["Al", 5.47, -13.37, 1.57], ["Al", 5.05, -2.0, -1.8], ["Al", 4.76, -1.77, 1.32], ["Al", 8.8, -17.32, -5.76], ["Al", 8.76, -14.41, -5.76], ["Al", 7.36, -14.33, -2.68], ["Al", 7.84, -10.69, -5.27], ["Al", 8.18, -10.76, -1.89], ["Al", 8.31, -10.79, 1.03], ["Al", 8.98, -10.97, 4.17], ["Al", 8.24, -8.0, -8.26], ["Al", 8.25, -7.8, -5.0], ["Al", 8.33, -7.84, -1.98], ["Al", 8.44, -7.77, 0.97], ["Al", 8.78, -7.86, 3.76], ["Al", 11.33, -13.76, -5.15], ["Al", 8.3, -5.26, -8.52], ["Al", 8.39, -4.89, -4.97], ["Al", 8.44, -4.85, -1.88], ["Al", 9.17, -4.52, 1.54], ["Al", 11.13, -10.88, -7.96], ["Al", 8.19, -13.64, 1.38], ["Al", 8.37, -1.92, -1.66], ["Al", 7.5, -1.73, 1.67], ["Al", 11.15, -7.91, -8.06], ["Al", 11.5, -5.23, -11.45], ["Al", 11.56, -13.97, -2.25], ["Al", 11.3, -10.9, -5.08], ["Al", 11.23, -10.96, -2.15], ["Al", 11.45, -10.95, 0.85], ["Al", 11.64, -10.94, 3.81], ["Al", 11.21, -7.89, -5.1], ["Al", 11.35, -7.93, -2.13], ["Al", 11.56, -8.04, 0.8], ["Al", 11.76, -7.93, 3.79], ["Al", 12.04, -8.64, 7.07], ["Al", 11.18, -5.0, -8.22], ["Al", 11.14, -4.87, -5.17], ["Al", 11.4, -4.89, -2.09], ["Al", 11.72, -5.1, 0.84], ["Al", 10.18, -4.83, 4.07], ["Al", 11.25, -1.97, -5.15], ["Al", 11.39, -1.94, -2.18], ["Al", 10.19, -1.89, 1.8], ["Al", 14.18, -8.05, -8.08], ["Al", 10.27, 1.4, 1.71], ["Al", 14.27, -14.07, -2.14], ["Al", 14.53, -10.51, -5.43], ["Al", 14.41, -10.88, -2.3], ["Al", 14.52, -11.03, 0.68], ["Al", 14.64, -11.11, 3.66], ["Al", 14.24, -7.84, -5.19], ["Al", 14.48, -7.86, -2.31], ["Al", 14.55, -8.05, 0.74], ["Al", 14.64, -8.04, 3.69], ["Al", 14.81, -8.24, 6.49], ["Al", 14.05, -5.08, -8.23], ["Al", 14.16, -5.02, -5.19], ["Al", 14.3, -4.89, -2.11], ["Al", 14.59, -5.08, 0.82], ["Al", 14.56, -5.21, 3.77], ["Al", 17.81, -9.93, -5.84], ["Al", 14.29, -1.97, -5.28], ["Al", 14.44, -2.1, -2.29], ["Al", 14.73, -2.13, 0.73], ["Al", 14.73, -2.09, 3.93], ["Al", 14.75, 0.85, 0.6], ["Al", 18.3, -15.43, -3.7], ["Al", 16.47, -13.32, -3.33], ["Al", 17.39, -10.74, -2.34], ["Al", 17.48, -10.99, 0.59], ["Al", 2.05, -13.72, 1.08], ["Al", 16.96, -7.42, -5.07], ["Al", 17.5, -7.97, -2.21], ["Al", 1.99, -10.64, -1.76], ["Al", 2.11, -10.65, 1.16], ["Al", 2.05, -10.76, 4.06], ["Al", 18.22, -5.57, -7.26], ["Al", 17.51, -5.11, -2.0], ["Al", 2.08, -7.64, -1.75], ["Al", 2.04, -7.68, 1.22], ["Al", 1.8, -7.79, 4.18], ["Al", 18.33, -13.81, -1.35], ["Al", 17.22, -2.21, -2.24], ["Al", 2.0, -4.79, -1.74], ["Al", 1.89, -4.77, 1.19], ["Al", 2.14, -1.93, -2.04], ["Al", 1.83, -1.82, 1.07], ["Cl", 3.9, -14.41, -5.43], ["Cl", 4.64, -11.54, -6.69], ["Cl", 17.72, -6.26, -9.47], ["Cl", 3.44, -7.64, -6.19], ["Cl", 3.63, -5.48, -4.0], ["Cl", 4.17, -3.15, -5.57], ["Cl", 6.83, -11.52, 3.55], ["Cl", 6.04, -8.64, -6.94], ["Cl", 6.77, -8.9, 4.89], ["Cl", 5.49, -5.65, -6.96], ["Cl", 7.02, -6.29, 3.48], ["Cl", 7.08, -3.26, -6.42], ["Cl", 6.95, -4.48, 0.79], ["Cl", 8.81, -12.49, -3.91], ["Cl", 9.46, -14.26, -1.61], ["Cl", 12.99, -13.72, -6.96], ["Cl", 17.69, -12.47, -5.2], ["Cl", 12.49, -2.76, 0.56], ["Cl", 12.51, -2.62, 3.64], ["Cl", 12.58, 0.25, 0.56], ["Cl", 14.72, -12.72, -4.91], ["Cl", 11.96, -5.04, 5.47], ["Cl", 16.28, -5.18, -4.17], ["Cl", 16.48, -4.03, -7.04], ["Cl", 17.48, -2.48, -4.42], ["Rh", 0.29, -6.42, 2.69], ["Rh", 0.61, -0.43, -0.6], ["Rh", 4.3, -15.95, -7.39], ["Rh", 3.31, -12.08, -3.26], ["Rh", 3.5, -12.09, -0.3], ["Rh", 3.53, -12.19, 2.6], ["Rh", 18.86, -7.78, -6.58], ["Rh", 3.51, -9.21, -3.23], ["Rh", 3.6, -9.1, -0.3], ["Rh", 3.7, -9.09, 2.69], ["Rh", 4.24, -6.5, -10.48], ["Rh", 3.65, -6.19, -0.23], ["Rh", 3.38, -6.2, 2.77], ["Rh", 3.47, -15.44, -1.84], ["Rh", 3.47, -3.32, -0.32], ["Rh", 3.48, -0.39, -0.44], ["Rh", 7.21, -15.67, -7.24], ["Rh", 7.28, -15.95, -4.35], ["Rh", 6.91, -12.66, -7.14], ["Rh", 6.43, -12.12, -3.25], ["Rh", 6.61, -12.17, -0.31], ["Rh", 7.08, -9.69, -10.14], ["Rh", 6.7, -9.28, -3.42], ["Rh", 6.73, -9.21, -0.43], ["Rh", 6.88, -9.22, 2.35], ["Rh", 7.06, -6.84, -10.19], ["Rh", 6.85, -6.35, -3.46], ["Rh", 6.82, -6.41, -0.54], ["Rh", 6.83, -3.36, -3.11], ["Rh", 9.8, -9.42, -9.55], ["Rh", 6.34, -0.49, -0.13], ["Rh", 10.1, -15.75, -4.19], ["Rh", 9.59, -12.15, -6.4], ["Rh", 9.71, -12.23, -0.41], ["Rh", 10.07, -12.39, 2.46], ["Rh", 9.63, -9.34, -6.51], ["Rh", 9.76, -9.32, -3.54], ["Rh", 9.88, -9.36, -0.58], ["Rh", 10.0, -9.46, 2.37], ["Rh", 10.41, -9.39, 5.34], ["Rh", 9.89, -6.6, -9.86], ["Rh", 9.63, -6.4, -6.65], ["Rh", 9.83, -6.34, -3.51], ["Rh", 9.97, -6.37, -0.55], ["Rh", 10.3, -6.54, 2.32], ["Rh", 9.78, -3.36, -3.52], ["Rh", 10.08, -3.39, -0.51], ["Rh", 8.76, -2.99, 3.49], ["Rh", 9.11, -0.38, 0.2], ["Rh", 12.79, -15.52, -3.66], ["Rh", 12.73, -12.38, -3.56], ["Rh", 12.85, -12.46, -0.68], ["Rh", 13.02, -12.51, 2.33], ["Rh", 12.69, -9.39, -6.56], ["Rh", 12.85, -9.4, -3.66], ["Rh", 12.95, -9.5, -0.73], ["Rh", 13.09, -9.57, 2.22], ["Rh", 13.26, -9.49, 5.11], ["Rh", 12.7, -6.57, -9.67], ["Rh", 12.63, -6.41, -6.63], ["Rh", 12.76, -6.41, -3.64], ["Rh", 13.01, -6.54, -0.74], ["Rh", 13.22, -6.6, 2.19], ["Rh", 12.72, -3.49, -6.62], ["Rh", 12.83, -3.47, -3.68], ["Rh", 15.45, -6.64, -9.72], ["Rh", 15.71, -3.69, -9.49], ["Rh", 15.93, -12.4, -1.08], ["Rh", 16.03, -12.51, 2.1], ["Rh", 15.98, -9.29, -3.81], ["Rh", 15.96, -9.42, -0.79], ["Rh", 16.12, -9.54, 2.16], ["Rh", 16.2, -9.66, 5.05], ["Rh", 15.54, -6.51, -6.84], ["Rh", 16.03, -6.52, -0.68], ["Rh", 16.17, -6.56, 2.25], ["Rh", 0.6, -9.32, 2.58], ["Rh", 16.0, -3.64, -0.71], ["Rh", 16.09, -3.63, 2.26], ["Rh", 16.08, -0.66, -0.87], ["Rh", 16.1, -0.69, 2.11]]}, "notes_on_the_results": {"doubts": ["In the relaxation up to 42% of a cell's atoms on sites moved by over 0.6 Å, so the lattice has partly rebuilt itself, and the name says only how it began.", "A cell changed its shape by 7%, which a film's surroundings might not allow.", "A relaxation stopped early, with forces of up to 0.19 eV/Å and pressures of up to 0.1 GPa."]}, "run_times": ["relaxations with the learned potential PET-MAD, and not DFT, 4 runs (212 atoms): 36 to 1,388 s each on 4 vCPUs (AMD EPYC).", "PBEsol relaxation, in VASP, 8 runs (212 atoms): 643 to 5,588 s each on 32 vCPUs (AMD EPYC, Intel Xeon).", "r²SCAN single point with optical matrix elements, in VASP, 6 runs (212 atoms): 1,139 to 2,567 s each on 32 vCPUs (AMD EPYC, Intel Xeon).", "PBEsol single point with optical matrix elements, in VASP, 6 runs (212 atoms): 793 to 2,042 s each on 32 vCPUs (AMD EPYC, Intel Xeon).", "LDA single point with optical matrix elements, in VASP, 6 runs (212 atoms): 850 to 2,336 s each on 32 vCPUs (AMD EPYC, Intel Xeon)."]}